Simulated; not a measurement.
{"formula": "Na2ZnAsH", "space_group": "P2_1/m", "property": "Bader charges", "method": {"name": "r²SCAN, with Bader's analysis of the density", "program": "our DFT code", "known_error": "In our tests on over 100 crystals, our DFT code's and VASP's mean charges of an element differed by 0.01 e in the median, and by about 0.3 e at most, in perchlorates, where our DFT code's match a calculation with all the electrons."}, "notes": ["A Bader charge is not an oxidation state: in a salt it's usually smaller, and in an alloy it also counts how the atoms share the space.", "Our own script averages the atoms' charges, and gives any maximum of the density on a bond between two like atoms of a non-metal or metalloid to those atoms.", "The remaining notes are on the crystal's structure and ground state.", "The gap in r²SCAN is typically 20 to 30% too narrow, by our tests."], "structure": {"cell": {"a": 6.328, "b": 4.128, "c": 7.265, "beta": 107.87}, "sites": [["Na", "2e", 0.1181, 0.25, 0.3796], ["Na", "2e", 0.2593, 0.25, 0.9527], ["Zn", "2e", 0.5801, 0.25, 0.6736], ["As", "2e", 0.638, 0.25, 0.3198], ["H", "2e", 0.8445, 0.25, 0.829]], "relaxed_in": "r²SCAN", "starting_structure": "a calculated one from the Alexandria database"}, "values": {"mean_charges_e": {"Na": 0.83, "Zn": 0.46, "As": -1.49, "H": -0.63}, "mean_basin_volumes_Å3": {"Na": 10.1, "Zn": 15.9, "As": 38.6, "H": 15.6}}, "ground_state": {"method": "r²SCAN", "program": "our DFT code", "energy_above_hull_meV_per_atom": 0, "magnetic_order": "none"}, "run_times": {"this_property": ["Our DFT code, r²SCAN single point with Bader charges (10 atoms, 210 k-points): 19 s on 4 vCPUs (Intel Xeon)."]}}